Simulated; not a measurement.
{"formula": "Ba5Cd2Sb4O2", "space_group": "C2/m", "property": "Seebeck coefficient against doping and temperature", "of": {"carriers": "electrons"}, "method": {"name": "Boltzmann equation at a constant relaxation time, on HSE06's bands with spin–orbit coupling, as our own script fitted them to its levels and r²SCAN's", "program": "The DFT code and BoltzTraP2 26.3.1", "known_error": "In our tests on five undoped semimetals at 300 K, it had the wrong sign in two, and missed the measured coefficients by 8 to 79 μV/K, while it gave another, Fe₂VAl, a false gap of about 1 eV. In later tests with the DFT code on ScAs and WSi₂, whose bands overlap by over 1 eV, it had the right signs, and missed their small coefficients by up to 7 μV/K. In our tests on 16 doped crystals with gaps under 1 eV in r²SCAN, it missed 66 measured coefficients by 20 μV/K in the median, and nine in ten by under 70. Our checks add no k-points between the lines that a note describes, so a value can occasionally be off by several times what they show, above all where many bands cross near an edge, as in a supercell."}, "notes": ["The undoped values hang on the gap, and the coefficient above all on the assumption that electrons and holes have the same relaxation time. At 300 K they hold only for a perfect crystal, since a real one's defects can outnumber so few carriers.", "Each mass is that of one parabolic band with as many electrons and the same conductivity or Seebeck coefficient. Those are of the electrons alone, and count the undoped crystal's own among them.", "While one sign of carrier conducts, the coefficient depends on how the relaxation time changes with energy, and not on its length. The second set of values has scattering in proportion to the density of states, which in doped crystals missed measurements by more, nearly always falling short, and sometimes had the wrong sign.", "The highest power factor is sought among the dopings of 10¹⁷ to 10²¹ per cm³ that give the coefficient the carriers' own sign, and leave the Fermi level within 0.5 eV of the gap.", "Doping only moves the Fermi level in the static crystal's bands, which is crude at 10²¹ per cm³. Phonon drag and polarons are left out, and whether the crystal can be so doped or so heated isn't calculated."], "caution": "Some of these results are doubtful; see the notes after them.", "values": {"net_doping_per_cm3": [1e+18, 1e+19, 1e+20, 1e+21], "seebeck_coefficient_microvolt_per_K": {"300 K": [-442, -252, -91, null], "600 K": [-254, -323, -143, null], "900 K": [-140, -235, -174, null]}, "seebeck_coefficient_with_scattering_by_density_of_states_microvolt_per_K": {"300 K": [-375, -189, -76, null], "600 K": [-269, -284, -124, null], "900 K": [-195, -246, -156, null]}, "seebeck_coefficient_by_axis_microvolt_per_K": {"best conducting": {"300 K": [-446, -256, -93, null], "600 K": [-262, -326, -144, null], "900 K": [-148, -240, -174, null]}, "second": {"300 K": [-433, -243, -92, null], "600 K": [-406, -330, -149, null], "900 K": [-263, -301, -185, null]}, "third": {"300 K": [-406, -213, -50, null], "600 K": [118, -245, -99, null], "900 K": [179, 44, -126, null]}}, "conductivity_over_relaxation_time_1e18_per_ohm_m_s": {"300 K": [0.086, 0.86, 8.5, null], "600 K": [0.19, 0.86, 8.1, null], "900 K": [0.97, 1.3, 7.8, null]}, "conductivity_over_relaxation_time_by_axis_1e18_per_ohm_m_s": {"best conducting": {"300 K": [0.21, 2.1, 21, null], "600 K": [0.47, 2.1, 20, null], "900 K": [2.4, 3.2, 19, null]}, "second": {"300 K": [0.038, 0.37, 3.5, null], "600 K": [0.068, 0.36, 3.4, null], "900 K": [0.34, 0.52, 3.4, null]}, "third": {"300 K": [0.014, 0.13, 0.73, null], "600 K": [0.037, 0.093, 0.63, null], "900 K": [0.19, 0.18, 0.55, null]}}, "undoped_seebeck_coefficient_microvolt_per_K": {"300 K": -60, "600 K": -114, "900 K": -123}, "undoped_seebeck_coefficient_with_scattering_by_density_of_states_microvolt_per_K": {"300 K": -129, "600 K": -164, "900 K": -185}, "undoped_seebeck_coefficient_by_axis_microvolt_per_K": {"best conducting": {"300 K": -59, "600 K": -124, "900 K": -132}, "second": {"300 K": 308, "600 K": -331, "900 K": -251}, "third": {"300 K": -489, "600 K": 232, "900 K": 189}}, "undoped_conductivity_over_relaxation_time_1e18_per_ohm_m_s": {"300 K": 0.0016, "600 K": 0.16, "900 K": 0.94}, "undoped_conductivity_over_relaxation_time_by_axis_1e18_per_ohm_m_s": {"best conducting": {"300 K": 0.0037, "600 K": 0.4, "900 K": 2.3}, "second": {"300 K": 0.00049, "600 K": 0.049, "900 K": 0.32}, "third": {"300 K": 0.00043, "600 K": 0.042, "900 K": 0.2}}, "undoped_carriers_of_each_sign_per_cm3": {"300 K": 9700000000000000.0, "600 K": 1.2e+18, "900 K": 7.9e+18}, "fermi_level_above_the_conduction_band_bottom_eV": {"300 K": [-0.06, 0.0, 0.11, null], "600 K": [-0.15, -0.06, 0.09, null], "900 K": [-0.16, -0.12, 0.07, null]}, "conductivity_mass_in_electron_masses": {"300 K": [0.33, 0.33, 0.33, null], "600 K": [0.34, 0.34, 0.35, null], "900 K": [0.35, 0.35, 0.36, null]}, "seebeck_mass_in_electron_masses": {"300 K": [0.67, 0.69, 0.7, null], "600 K": [0.66, 0.66, 0.62, null], "900 K": [0.6, 0.6, 0.56, null]}, "highest_power_factor_over_relaxation_time_1e10_W_per_m_K2_s": {"300 K": 8.2, "600 K": 17, "900 K": 24}, "doping_at_that_power_factor_per_cm3": {"300 K": 5e+19, "600 K": 8e+19, "900 K": 1e+20}, "seebeck_coefficient_at_that_power_factor_microvolt_per_K": {"300 K": -135, "600 K": -165, "900 K": -165}, "gap_of_these_bands_eV": 0.37}, "structure": {"cell": {"a": 17.197, "b": 4.945, "c": 12.218, "beta": 132.47}, "sites": [["Ba", "2a", 0, 0, 0], ["Ba", "4i", 0.0268, 0, 0.7043], ["Ba", "4i", 0.3021, 0, 0.6507], ["Cd", "4i", 0.2612, 0, 0.1239], ["Sb", "4i", 0.3649, 0, 0.0097], ["Sb", "4i", 0.3926, 0, 0.4348], ["O", "4i", 0.126, 0, 0.3062]], "relaxed_in": "r²SCAN+rVV10", "starting_structure": "a measured one from the Crystallography Open Database"}, "ground_state": {"method": "r²SCAN+rVV10", "program": "dft", "energy_above_hull_meV_per_atom": 0, "magnetic_order": "none"}, "notes_on_the_results": {"notes": ["The bands are r²SCAN's, corrected by a fit to HSE06's own levels at 37 k-points. Near the edges the fit misses a point that is left out of it by about 3 meV, on average.", "The bands have a gap of 0.37 eV, against a gap of 0.14 eV in r²SCAN with spin–orbit coupling. HSE06 was made self-consistent on a thin k-mesh, which can widen a narrow gap by about 0.05 eV.", "Within 0.3 eV of their bottom, the conduction bands have minima at the zone-boundary point k = (1, 0, 0) (one valley). Here k is in the reciprocal axes of the conventional cell. Valleys with a barrier of under 15 meV between them count as one. Where two bands cross, the interpolation can make the crossing look like a valley.", "The sums count the calculated bands' states within 1.2 eV of the band edges, with BoltzTraP2's limit on the Fermi function's argument (fd._FD_XMAX) set to 60. For the second set, our script finds the mean squared velocity at each energy in bins of 0.005 meV, on up to eight randomly shifted k-meshes.", "BoltzTraP2 interpolated the bands from 419 k-points that symmetry leaves distinct, and misses further points near the edges by about 1 meV. The crystal's lattice planes lie up to 9.0 Å apart, so each k-point near a band edge was put on a line of 12 across the zone, at right angles to those planes. As a check, the sums were repeated with lines of half as many, and with a Fourier series that is smoother from one line to the next, each time with other random shifts. That changes the given tables of Seebeck coefficients and conductivities by 4% or less, with a coefficient's size taken as at least 86 μV/K and at most 500.", "The undoped crystal's own electrons and holes change the coefficient by 10 μV/K or more up to 10¹⁸ per cm³ at 600 K and up to 10¹⁹ at 900 K, and the second set's often at heavier doping and lower temperature too. Those values hang on the gap, and on giving electrons and holes the same relaxation time.", "A null Seebeck coefficient at one doping is where the Fermi level would lie over 0.5 eV beyond the gap, which wasn't calculated.", "The values without an axis are for grains of all orientations side by side. In so low a symmetry the axes are the conductivity's principal ones, which are found anew at each doping and temperature. It can conduct under 5% as well along the third as it does at best, so the coefficient there is of little use, and a few carriers of the other sign can set it.", "The remaining notes are on the crystal's structure and ground state.", "In r²SCAN+rVV10, a gap as narrow as this crystal's is often half the real one, or less."]}, "run_times": {"this_property": ["r²SCAN single point (13 atoms, 24 k-points): 14 s on 4 vCPUs (AMD EPYC).", "r²SCAN single point (13 atoms, 120 k-points): 10 s on 16 vCPUs (AMD EPYC).", "r²SCAN single point with band energies, 2 runs (13 atoms, 81 k-points): 11 s (bands at 32 k-points) and 22 s (bands at 139 k-points) on 16 vCPUs (AMD EPYC).", "r²SCAN+SOC single point with band energies, 6 runs (13 atoms, 48 k-points): from 24 s (bands at 7 k-points) to 1.7 min (bands at 90 k-points) on 16 vCPUs (Intel Xeon), summing to 6.8 min.", "Gaussian-process model of a hybrid's correction to the bands, 3 runs: 2 s each on 4 vCPUs (AMD EPYC), summing to 6 s.", "HSE06+SOC single point with band energies, 4 runs (13 atoms, 16 k-points, light settings): from 98 s (bands at 9 k-points) to 2.9 min (bands at 6 k-points) on 32 vCPUs (Intel Xeon), summing to 8.4 min.", "r²SCAN+SOC single point with band energies, 2 runs (13 atoms, 48 k-points, bands at 94 k-points): 52 s to 3.1 min each on 16 vCPUs (Intel Xeon).", "BoltzTraP2, band interpolation and Boltzmann transport, 3 runs (13 atoms, 7 bands): from 5 s to 8 s (both of those: 419 irreducible k-points) on 4 vCPUs (Intel Xeon), summing to 20 s.", "BoltzTraP2, band interpolation and search for valleys (13 atoms, 7 bands, 237 irreducible k-points): 3 s on 4 vCPUs (Intel Xeon).", "Together these used 7.6 vCPU-hours."]}}